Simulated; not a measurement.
{"formula": "Sr2IrC", "space_group": "Immm", "property": "orbital make-up of the electronic states", "method": {"name": "r²SCAN+rVV10, with Löwdin's projections of the states", "program": "our DFT code", "known_error": "In our tests on 61 crystals, our DFT code and VASP agreed within 0.05 eV on a centre and 1 point on a share nine times in ten, but another choice of orbitals often changes a share by 10 to 60% of itself, and typically moves a centre by 0.1 eV, or by 0.3 for an early metal's d and 0.7 for a metal's p."}, "notes": ["Our DFT code projects the states on free atoms' orbitals, made orthogonal by Löwdin's method, and our own script averages over energy, so counts and shares are approximate.", "A shell's centre is the mean energy of the middle 80% of its filled states, over all its element's atoms, and its marks are the means around their 10% and 90% points. Its count includes its share of the bonds, so a formally empty shell has one too.", "Energies are from the Fermi level, and states are counted down to −12 eV, or −17 for C 2p. A shell may have gaps between its marks, so its centre is a mean and needn't be a level. Weight in a distant band can pull a mark far out, and the centre too.", "Densities of states are of both spins, and are converged to about 5%, except beside narrow peaks and in dips. Those at the Fermi level are averaged over about 0.1 eV, so beside a steep edge they take in its tail.", "The rest of the states lies in shells that aren't named, such as most elements' outer s, or in no orbital, as between the atoms. Most metals' empty p shells aren't projected on, so their neighbours' counts and shares take in part of that weight.", "The empty d shell of Sr is projected on for the shares, and not for the counts.", "The d shell of Sr is wide enough to take in part of the neighbours' states, so its weight at the Fermi level can be too high.", "These states are calculated without spin–orbit coupling, which would split Ir 5d."], "structure": {"cell": {"a": 3.849, "b": 4.021, "c": 15.122}, "sites": [["Sr", "4i", 0, 0, 0.382], ["Ir", "2a", 0, 0, 0], ["C", "2b", 0, 0.5, 0.5]], "relaxed_in": "r²SCAN+rVV10", "starting_structure": "a calculated one from the Open Quantum Materials Database"}, "values": {"filled_shells": {"Ir 5d": {"electrons_per_atom": 8.0, "centre_eV": -2.63, "lower_mark_eV": -5.0, "upper_mark_eV": -1.3}, "C 2p": {"electrons_per_atom": 3.6, "centre_eV": -3.34, "lower_mark_eV": -5.7, "upper_mark_eV": -0.9}}, "states_at_the_fermi_level_per_eV_per_atom": 0.52, "mean_states_per_eV_per_atom_in_ranges_from_the_fermi_level": {"−1.5 to 0 eV": 0.51, "−0.3 to 0 eV": 0.5, "0 to 0.3 eV": 0.62, "0 to 1.5 eV": 0.51}, "shares_at_the_fermi_level_percent": {"Sr 4d": 48, "Ir 5d": 17, "C 2p": 13, "the rest": 22}, "states_at_the_fermi_level_per_eV_per_atom_of_its_element": {"Sr 4d": 0.5, "Ir 5d": 0.34, "C 2p": 0.27}}, "ground_state": {"method": "r²SCAN+rVV10", "program": "our DFT code", "energy_above_hull_meV_per_atom": 16, "magnetic_order": "none"}, "notes_on_the_results": {"notes": ["Within 1.5 eV of the Fermi level the density of states, per eV and atom and averaged over about 0.1 eV, is highest (0.74) at −1.05 eV. Within 1.5 eV of the Fermi level it is lowest (0.40) at +0.55 eV."]}, "run_times": {"this_property": ["Our DFT code, r²SCAN+rVV10 single point with density of states, 2 runs (4 atoms, 10×10×10 k-mesh, 18×18×18 k-mesh for the density of states): 27 to 31 s each on 16 vCPUs (Intel Xeon).", "Of these, the runs added for the analysis of the shells (methods run: r²SCAN+rVV10) used 7.2 vCPU-minutes.", "Of these, the runs added for the analysis of the Fermi level (methods run: r²SCAN+rVV10) used 8.3 vCPU-minutes.", "A calculation may also rest on runs that weren't added for it."]}}